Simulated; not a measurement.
{"material": "amorphous B₇₄H₁₉C₇ at 2.103 g/cm³", "family": "covalent amorphous films", "design": {"base": "B", "second": "H", "second_percent": 19, "third": "C", "third_percent": 7, "fourth": null, "fourth_percent": 0, "packing": 92}, "nominal_atomic_percent": {"B": 74.0, "C": 7.0, "H": 19.0}, "method": "Learned potentials (NEPs) cooled 6 melts of about 116 atoms (starting temperature 2200 to 2300 K) at 4.7 to 21 K/ps, at the design's density. Of several coolings of each, the amorphous one of lowest energy was annealed by the learned potential PET-MAD. The amorphous ones were 6 from NEP89. r²SCAN+rVV10 then relaxed each glass's atoms at 0 K. Springs hindered gas molecules from forming while it was hot, and where there is Si they also hinder any O from bonding to C or H. The density is an input. So fast a quench leaves far more dangling bonds than a real film has, and the composition may really crystallise or unmix. VASP then calculated the cells in r²SCAN+rVV10 at one k-point, without spin. A cell counts as relaxed if no force is over 0.15 eV/Å. A learned potential proposes how the ions follow a strain or a field, and directions in which it slides are pinned. That can leave one cell's modulus a fifth too high. The moduli are Voigt's averages, an upper bound. Neighbours are counted within 0.4 Å of the sum of their covalent radii but not across four-membered rings, and their means are over the atoms other than hydrogen. The mean bond length averages each kind of bond's median, and leaves out bonds to hydrogen. The formation energy is from the elements' crystals and molecules, whose runs had their own cutoff and k-meshes, with no correction. The electrons' responses are plain r²SCAN's. The spectrum is of independent electrons on a finer mesh, with the empty bands raised by HSE06's shift. The index is at 633 nm, from ε∞ in a finite field, with that spectrum's dispersion. A defect's absorption can pull a cell's index below √ε∞.", "check_against_measurements": {"summary": "Against measurements on deposited films, at their measured densities, this method's mean error, and its root-mean-square error in a change, were: Young's modulus 15% high and 31% (9 cases, and 4 with no value); index 31% high and 76% (10 cases, and 7 with no value); dielectric constant κ 4% low and 23% (13 cases, and 1 with no value). Over amorphous materials of all sorts, they were 1% high and 2% for 50 bond lengths, and 1% high and 13% for 53 coordination numbers. The index did no better than predicting no change. No formation energy or thermal conductivity was compared.", "properties": {"Young's modulus": {"bar": "missed, with an error in a change of 31%, against a bar of 22% and 143% for predicting no change", "least_change_taken_as_resolved": "37%"}, "dielectric constant κ": {"bar": "missed, with an error in a change of 23%, against a bar of 15% and 40% for predicting no change", "least_change_taken_as_resolved": "27%"}, "mean bond length": {"bar": "missed, with an error in a change of 2.7% among films, against a bar of 2% and 22% for predicting no change", "least_change_taken_as_resolved": "4%"}, "mean coordination number": {"bar": "missed, with an error in a change of 13% (15% among films), against a bar of 10% and 69% for predicting no change", "least_change_taken_as_resolved": "17%"}}, "failed": {"refractive index": "an error in a change of 76%, against a bar of 3.5% and 18% for predicting no change"}}, "density_g_per_cm3": {"mean": 2.103, "standard_error": 0.0, "cells": 6}, "youngs_modulus_gpa": {"mean": 266.299, "standard_error": 9.69, "cells": 5}, "mean_coordination": {"mean": 5.753, "standard_error": 0.019, "cells": 6}, "mean_bond_length_angstrom": {"mean": 1.765, "standard_error": 0.002, "cells": 6}, "formation_energy_ev_per_atom": {"mean": 0.158, "standard_error": 0.015, "cells": 6}, "pressure_gpa": {"mean": 3.136, "standard_error": 1.43, "cells": 6}, "reuss_lower_bound_on_youngs_modulus_gpa": 257.311, "neighbours": {"B": {"B": {"number": 5.393, "median_distance_angstrom": 1.783}, "C": {"number": 0.286, "median_distance_angstrom": 1.615}, "H": {"number": 0.216, "median_distance_angstrom": 1.193}}, "C": {"B": {"number": 3.062, "median_distance_angstrom": 1.615}, "C": {"number": 0.25, "median_distance_angstrom": 1.511}, "H": {"number": 0.917, "median_distance_angstrom": 1.093}}, "H": {"B": {"number": 0.841, "median_distance_angstrom": 1.193}, "C": {"number": 0.333, "median_distance_angstrom": 1.093}}}, "notes_on_the_results": {"remarks": ["Cell 1 gave no elastic constants. The learned potential, which proposes the ions' moves, kept sliding into other minima.", "Cell 1 gave no response to a field. Its ε∞ was very uneven or far too large, as a level in the gap can make it, and is left out.", "Cell 2 gave no response to a field. Its ε∞ was very uneven or far too large, as a level in the gap can make it, and is left out.", "Cell 3 gave no response to a field. The electrons didn't reach self-consistency.", "HSE06's highest filled and lowest empty levels at Γ, which may be a defect's, lie 0.32, 0.79, 0.83, 0.76 eV apart in the cells. It puts the six levels on each side of the gap 0.54 eV further apart, on average, than r²SCAN does."]}, "run_times": ["melt and quenches on learned NEPs in LAMMPS, and an anneal on PET-MAD-S 1.6, 6 runs (114 to 116 atoms): 5,991 to 7,577 s each on 4 vCPUs (AMD EPYC).", "r²SCAN+rVV10 relaxation in VASP, 6 runs (114 to 116 atoms): 409 to 825 s each on 16 vCPUs (AMD EPYC, Intel Xeon).", "r²SCAN response to a field in VASP, 3 runs (116 atoms): 445 to 859 s each on 16 vCPUs (AMD EPYC, Intel Xeon).", "r²SCAN+rVV10 force constants in VASP, with no result: 448 s on 16 vCPUs (AMD EPYC).", "r²SCAN+rVV10 elastic constants in VASP, with no result: 442 s on 16 vCPUs (AMD EPYC).", "HSE06 levels in VASP, 4 runs (114 to 116 atoms): 45 to 62 s each on 16 vCPUs (AMD EPYC, Intel Xeon).", "r²SCAN optical spectrum in VASP, 4 runs (114 to 116 atoms): 159 to 215 s each on 16 vCPUs (AMD EPYC, Intel Xeon).", "r²SCAN+rVV10 force constants in VASP, 2 runs (116 atoms): 439 to 626 s each on 16 vCPUs (AMD EPYC, Intel Xeon).", "r²SCAN+rVV10 elastic constants in VASP, 5 runs (114 to 116 atoms): 762 to 1,670 s each on 16 vCPUs (AMD EPYC, Intel Xeon).", "r²SCAN response to a field in VASP, with no result: 1,962 s on 16 vCPUs (AMD EPYC)."]}